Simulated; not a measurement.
{"formula": "Eu2RuH6", "space_group": "Fm-3m", "property": "relaxed structure and formation energy", "method": {"name": "r²SCAN", "program": "dft", "known_error": "On compounds other than oxides and halides in our tests, it missed measured formation enthalpies by 0.06 eV per atom and volumes by 1.6% on average. Its competing phases and elements may have used one too. Put on one zero, their energies agreed within 0.13 meV per atom in nine of ten, but about one magnetic run in fifty ended in another state."}, "notes": ["A learned potential took the relaxation's first steps, and DFT finished it. No distortion of lower symmetry was looked for, except any that an order of spins or orbitals brings, so the crystal may be unstable against one.", "The hull is built from a list of measured and predicted phases of these elements, in the same method. Most of those were relaxed by a learned potential and then loosely by DFT, which in a few left the potential's cell as it was.", "In our tests the cohesive energies of 22 transition metals missed by 0.4 eV per atom on average, and a compound carries its elements' errors in proportion.", "The formation energy leaves out zero-point energy, which matters with so much hydrogen.", "The formation energy is relative to distorted bcc Eu (antiferromagnetic in r²SCAN), hcp Ru and H₂ molecules.", "Our list of phases has no other structure of this formula, so none was compared.", "r²SCAN can make the volume of a compound of divalent Eu 5% too small.", "r²SCAN can choose the wrong magnetic order, or give one to a crystal that really has none."], "structure": {"cell": {"a": 7.469}, "sites": [["Eu", "8c", 0.25, 0.25, 0.25], ["Ru", "4a", 0, 0, 0], ["H", "24e", 0.2303, 0, 0]], "relaxed_in": "r²SCAN", "before_relaxation": {"source": "a calculated one from the Materials Project", "space_group": "Fm-3m", "cell": {"a": 7.479}, "sites": [["Eu", "8c", 0.25, 0.25, 0.25], ["Ru", "4a", 0, 0, 0], ["H", "24e", 0.2303, 0, 0]]}}, "values": {"formation_energy_eV_per_atom": -0.682, "energy_above_hull_meV_per_atom": 0, "cohesive_energy_eV_per_atom": 3.42, "band_gap_eV": 0.12, "gap_is_direct": false, "least_direct_gap_eV": 0.15, "density_g_per_cm3": 6.55, "volume_Å3_per_atom": 11.58, "magnetic_order": "ferromagnetic", "kind_of_order_is_decided_in_this_method": true, "net_moment_μB_per_formula_unit": 14.0, "dimensions_of_bonding": 3, "is_polar": false, "nearest_neighbours_Å": {"Ru–H": 1.72, "Eu–H": 2.64}, "neighbours": {"Eu": "12 H at 2.64 Å, 4 Ru at 3.23 Å and 6 Eu at 3.73 Å [EuH₁₂ cuboctahedron]", "Ru": "6 H at 1.72 Å and 8 Eu at 3.23 Å [RuH₆ octahedron]", "H": "1 Ru at 1.72 Å and 4 Eu at 2.64 Å"}, "lowest_mixture_of_other_formulas": [{"formula": "Eu2H5", "space_group": "I4_1/amd", "share_of_atoms": 0.778, "formation_energy_eV_per_atom": -0.592, "structure_is_by_analogy": true}, {"formula": "H2", "share_of_atoms": 0.111}, {"formula": "Ru", "share_of_atoms": 0.111}], "energy_above_that_mixture_meV_per_atom": -222}, "measured": ["The measured Curie temperature of its Eu atoms is 28 K (quoted by Stadnik and Moyer, Journal of the Less-Common Metals, 1984)."], "notes_on_the_results": {"notes": ["The relaxed crystal is itself among the listed phases, one from the Materials Project, and the Materials Project or the COD lists a sample in its space group.", "The band gap is indirect, from W to X. Both edges of the gap belong to the majority spin. The least direct gap within one spin lies at X. r²SCAN puts europium's filled 4f states too high, so the real gap may be much wider than r²SCAN's."]}, "run_times": {"relaxation_and_ground_state": ["r²SCAN single point, 10 runs (spin-polarised): from 7 s (9 atoms, 5×5×5 k-mesh) to 14 s (18 atoms, 108 k-points, light settings) on 4 vCPUs (AMD EPYC), summing to 98 s.", "r²SCAN single point, 3 runs (spin-polarised): from 11 s (18 atoms, 256 k-points) to 21 s (36 atoms, 128 k-points) on 16 vCPUs (AMD EPYC), summing to 47 s.", "r²SCAN relaxation (9 atoms, 6×6×6 k-mesh, spin-polarised, 5 steps): 11 s on 4 vCPUs (AMD EPYC).", "r²SCAN relaxation (18 atoms, 256 k-points, spin-polarised, 6 steps): 13 s on 16 vCPUs (AMD EPYC).", "r²SCAN single point with band energies, 2 runs (9 atoms, 8×8×8 k-mesh, spin-polarised): 11 s (bands at 21 k-points) and 14 s (bands at 51 k-points) on 4 vCPUs (AMD EPYC).", "Together these used 25 vCPU-minutes."]}}